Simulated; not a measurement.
{"formula": "CsTlGa2Br8", "space_group": "R-3", "property": "relaxed structure and formation energy", "method": {"name": "r²SCAN+rVV10", "program": "our DFT code"}, "notes": ["A learned potential took the relaxation's first steps, and DFT finished it. No distortion of lower symmetry was looked for, except any that an order of spins or orbitals brings, so the crystal may be unstable against one.", "The values with spin–orbit coupling rest on a further run, with no atom moved. All the others leave it out. In our tests on six compounds, our DFT code and VASP differed by 0.01 eV per atom on average in the coupling's effect on the formation energy.", "The hull is built from a list of measured and predicted phases of these elements, in the same method. Most of those were relaxed by a learned potential and then loosely by DFT, which in a few left the potential's cell as it was.", "Without spin–orbit coupling, which lowers free atoms of Tl, Pb, Bi and Po, the cohesive energy is too high.", "A label such as Br1 counts that element's sites, in the structure's order.", "The formation energy is relative to bcc Cs, hcp Tl, α-Ga and solid Br₂.", "Our list of phases has no other structure of this formula, so none was compared.", "Without spin–orbit coupling, the gap in r²SCAN+rVV10 of a halide of Tl or Pb is typically about 10% too narrow.", "With spin–orbit coupling a gap in r²SCAN+rVV10 is usually too narrow, so it needn't be nearer the real one than the gap without."], "structure": {"cell": {"a": 7.029, "c": 29.467}, "sites": [["Cs", "3a", 0, 0, 0], ["Tl", "3b", 0, 0, 0.5], ["Ga", "6c", 0, 0, 0.2567], ["Br", "6c", 0, 0, 0.3359], ["Br", "18f", -0.0054, 0.3871, 0.4368]], "relaxed_in": "r²SCAN+rVV10", "before_relaxation": {"source": "a calculated one from the Alexandria database", "space_group": "R-3", "cell": {"a": 7.215, "c": 31.628}, "sites": [["Cs", "3a", 0, 0, 0], ["Tl", "3b", 0, 0, 0.5], ["Ga", "6c", 0, 0, 0.2545], ["Br", "6c", 0, 0, 0.3288], ["Br", "18f", 0.0017, 0.3826, 0.437]]}}, "values": {"formation_energy_eV_per_atom": -1.195, "energy_above_hull_meV_per_atom": 11, "cohesive_energy_eV_per_atom": 2.95, "band_gap_eV": 3.75, "gap_is_direct": false, "least_direct_gap_eV": 3.92, "density_g_per_cm3": 4.41, "volume_Å3_per_atom": 35.03, "magnetic_order": "none", "formation_energy_with_spin_orbit_eV_per_atom": -1.177, "band_gap_with_spin_orbit_eV": 3.64, "least_direct_gap_with_spin_orbit_eV": 3.79, "dimensions_of_bonding": 3, "is_polar": false, "nearest_neighbours_Å": {"Ga–Br": 2.33, "Tl–Br": 3.31, "Cs–Br": 3.73}, "neighbours": {"Cs": "12 Br (6 at 3.73 and 6 at 4.06 Å) [CsBr₁₂ cuboctahedron]", "Tl": "6 Br at 3.31 Å [TlBr₆ octahedron]", "Ga": "4 Br (1 at 2.33 and 3 at 2.34 Å) [GaBr₄ tetrahedron]", "Br1": "1 Ga at 2.33 Å and 3 Cs at 4.06 Å", "Br2": "1 Ga at 2.34 Å, 1 Tl at 3.31 Å (Ga–Br–Tl 117°) and 1 Cs at 3.73 Å"}, "lowest_mixture_of_other_formulas": [{"formula": "CsGaBr4", "space_group": "P2_1/c", "share_of_atoms": 0.5, "formation_energy_eV_per_atom": -1.416, "structure_is_by_analogy": true}, {"formula": "TlGaBr4", "space_group": "P2_1/c", "share_of_atoms": 0.5, "formation_energy_eV_per_atom": -0.996, "structure_is_from": "the Materials Project"}], "energy_above_that_mixture_meV_per_atom": 11}, "notes_on_the_results": {"notes": ["Through its 6 Br, Tl shares corners with 6 Ga. Through its 4 Br, Ga shares corners with 3 Tl. That count leaves out Cs.", "No moments survive from a start with parallel spins.", "The band gap is indirect, from a point near k = (0.12, 0.12, 0.07) to the zone-boundary point k = (0, 0, 1.5). The least direct gap lies at the zone-boundary point k = (0, 0, 1.5). Here k is in the reciprocal axes of the conventional cell."], "on_the_method": {"known_error": "On compounds with a large volume per atom in our tests, it missed measured formation enthalpies by 0.06 eV per atom and volumes by 1.7% on average. Its competing phases and elements may have used any of our builds. Put on one zero, their energies agreed within 0.13 meV per atom in nine of ten, but about one magnetic run in fifty ended in another state."}}, "run_times": {"relaxation_and_ground_state": ["The learned potential PET-MAD, first guess at the structure, which DFT may not use (12 atoms): 11 s on 4 vCPUs (AMD EPYC).", "Our DFT code, r²SCAN+rVV10 single point, 2 runs (12 atoms, 25 k-points): 8 s and 20 s (spin-polarised) on 4 vCPUs (Intel Xeon).", "Our DFT code, r²SCAN+rVV10 relaxation, 2 runs (12 atoms): 5 s (81 k-points, 2 steps) and 8 s (25 k-points, 7 steps) on 16 vCPUs (AMD EPYC).", "Our DFT code, r²SCAN+rVV10 single point with band energies (12 atoms, 25 k-points, bands at 52 k-points): 5 s on 16 vCPUs (AMD EPYC).", "Our DFT code, r²SCAN+rVV10 single point with band energies (12 atoms, 25 k-points, bands at 18 k-points): 8 s on 4 vCPUs (Intel Xeon).", "Our DFT code, r²SCAN+rVV10+SOC single point with band energies, 2 runs (12 atoms, 25 k-points): 7 s (bands at 9 k-points) and 10 s (with a search for the band edges over many further k-points) on 16 vCPUs (AMD EPYC).", "Together these used 12 vCPU-minutes."]}}